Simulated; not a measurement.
{"formula": "PbAlO(BO3)", "space_group": "Pnma", "property": "the elastic constants, and the bulk, shear and Young's moduli", "method": {"name": "small strains, starting from the crystal as relaxed in r²SCAN+D4", "program": "our DFT code", "run_in": "r²SCAN+D4", "as_run": ["Our DFT code strained the relaxed crystal, in r²SCAN+D4."], "by_quantity": ["bulk modulus: r²SCAN+D4, Hill's mean"], "in_general": "The cell is strained slightly along each independent direction, its atoms are relaxed, and the elastic constants are read from the stresses, in the ground state's own method and magnetic order. The moduli are Hill's means for a dense polycrystal at 0 K. They say how a perfect crystal gives at first, and nothing of when it yields or breaks. Our DFT code, VASP or ABINIT gives the forces and stresses, and our own scripts fit the constants to them. Outside our DFT code they also relax the atoms, and they correct VASP's stress for its cutoff."}, "notes": ["Our DFT code strained the relaxed crystal, in r²SCAN+D4."], "caution": "Some of these results are doubtful; see the notes after them.", "values": {"bulk_modulus_in_GPa": 91, "shear_modulus_in_GPa": 55, "Young's_modulus_in_GPa": 137}, "structure": {"cell": {"a": 6.941, "b": 5.733, "c": 8.054}, "sites": [["Pb", "4c", 0.0618, 0.25, 0.3622], ["Al", "4a", 0, 0, 0], ["B", "4c", 0.2713, 0.25, 0.7575], ["O", "4c", 0.1658, 0.25, 0.902], ["O", "4c", 0.3996, 0.25, 0.3896], ["O", "8d", 0.1732, 0.5431, 0.1845]], "relaxed_in": "r²SCAN+D4", "starting_structure": "a measured one from the Crystallography Open Database"}, "notes_on_the_results": {"notes": ["Elastic constants in GPa (atoms relaxed under strains of about 1%, x along a and y in the plane of a and b): C₁₁ = 92.8, C₁₂ = 39.1, C₁₃ = 90.2, C₂₂ = 247, C₂₃ = 73.8, C₃₃ = 159, C₄₄ = 96.8, C₅₅ = 81.1, C₆₆ = 63.1.", "A polycrystal, by Hill's mean: bulk modulus 90.9 GPa, shear modulus 55.1 GPa, Young's modulus 137 GPa, Poisson's ratio 0.25. The crystal is so anisotropic that the mean is only a rough guide, since Reuss's and Voigt's bounds put the shear modulus between 42.3 and 67.9 GPa.", "A scan of these strained cells with the program dftd4 found no sharp step in D4."]}, "run_times": {"this_calculation": ["Our DFT code, r²SCAN+D4 relaxation in a fixed cell for the elastic constants, 7 runs (28 atoms, 72 k-points): from 11 s (3 steps) to 55 s (5 steps) on 16 vCPUs, summing to 3.3 min.", "dftd4, D4 dispersion coefficients under strain (28 atoms): 2 s on 4 vCPUs (AMD EPYC).", "Together these used 53 vCPU-minutes."]}}